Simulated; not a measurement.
{"what": "Modifying a surface, as before an etch: N replaced by 2 O, on bare ZrN(100)", "coverage": "4 exchanges in the cell, which is 4.8 per nm², or 1/2 for each (1×1) cell of the unreconstructed face", "series": "The coverage changes, through 1, 2, 4, 6 and 8 in the cell.", "method": "Plane-wave PAW DFT in our DFT code, with a smooth cutoff centred on 570 eV, a shifted 4×4 mesh, a dipole correction, and Gaussian smearing of 0.2 eV, extrapolated to zero. Slabs and gases were relaxed in r²SCAN+rVV10. RPBE and rev-vdW-DF2 are single points on the r²SCAN+rVV10 structures and lattice, and of those only rev-vdW-DF2 has dispersion. The cell keeps the untreated lattice, so a modified layer can be strained. Energies have no zero-point, thermal or spin–orbit terms, and none is a barrier. Each slab's energy had a search for lower electronic states, spin-polarised ones included. Each gas is the lowest of a few shapes, in each functional's own lowest spin, which needn't be the measured ground state.", "starting_surface": "Zr₃₂N₃₂, over 83.8 Å². The slab was cut from the bulk crystal, with 4 atomic layers. The lowest 2 are held at the bulk's places.", "search": "Basin hopping with short anneals, on the learned potentials PET-MAD-XS and PET-MAD-S (1.6), which have no spin, tried 12,581 structures, with the added atoms on the surface, in its bonds and beneath it. From the lowest, 200 more were tried on another learned potential. The lowest structures on like materials were also tried here, first on a learned potential. The structure shown was missed by this coverage's own search, and made from the lowest on a material with other elements of the same groups. The surface's own atoms could move, but none was added or lost beyond the exchange, which fixes only the net composition. A structure didn't count if a molecule had come off, if two like added atoms had bonded, if one lay among the held atoms, or if it stood over 6 Å above the starting top. DFT calculated 21 of them and relaxed 11, with PET-MAD-S choosing the optimiser's steps. DFT ranked them without spin, apart from the few that had a search for lower states, and then tried 18 of the others again with spin. The lowest in this cell needn't be the real surface's form, nor one that it can reach.", "known_errors": "This surface's values haven't been checked against measurements. On elemental metals, r²SCAN+rVV10 overbound 14 measured adatoms by a mean 12% of their bonds (0.41 eV), and RPBE erred by 5%. Against nine measured enthalpies of reactions among main-group gases, the bare electronic energies were off by a mean 2% (0.16 eV) in r²SCAN+rVV10, 8% in RPBE, 5% in rev-vdW-DF2 and 2% in HSE06. Against four of tungsten's fluorides, which also lack spin–orbit coupling, r²SCAN+rVV10 overbound by a mean 7% (0.9 eV). Removal energies haven't been checked against measurements, and aren't etch rates. They can jump by several eV between coverages, with how well the hole heals. Of about 1,600 whose remaining atoms another calculation also reached, a fifth were over 10% lower with the rest in its lowest known form. RPBE's removal energies can be far below the others'. In one test each on Si, TiN and HfO₂, relaxing the slabs in RPBE at its own volume raised them by 1, 5 and 19% (up to 0.65 eV), which closed under a fifth of that difference. A second search, twice as hard and from another seed, ended over 0.05 eV a cell above or below the first in 3 of 78 plain overlayers, and in 33 of 76 rebuilt layers. Those 33 differed by a median 3% of the mean reaction energy (0.04 eV), and four by over 10%. On the same structures and one k-point, VASP differed from our DFT code by a mean 0.7% in both 173 reaction energies (0.01 eV) and 100 removal energies (0.03 eV). Lower structures can still have been missed. A rebuilt layer's shift of levels depends on the structure that its search ended in, which all the methods share. In 76 such layers a second search moved it by a mean 22% (0.24 eV) in r²SCAN+rVV10, and by up to 2 eV, with a change of sign. It moved 78 plain overlayers' shifts by a mean 4%, and seven of those by 0.05 to 0.5 eV.", "lowest_structure_in_r²SCAN+rVV10": "Back bonds broken in the cell, besides those of the atoms that were exchanged: 1. Added atoms that lie beneath a neighbour: 0. Atoms other than H, N, O, S and halogens that lie over 1.2 Å from the starting places that they best match: 1 Zr (up to 5.6 Å; 1 lifted by over 1.5 Å, and at most 2.4). New bonds among the surface's own atoms: 1 Zr–N.", "reaction_energies_eV (negative is downhill)": [{"reaction": "N(surface) + 2 H₂O(g) → 2 O(surface) + NH₃(g) + 1/2 H₂(g)", "mean_from_the_starting_surface": {"r²SCAN+rVV10": -2.85, "RPBE": -2.32, "rev-vdW-DF2": -2.56}, "methods_on_its_sign": "they agree", "mean_from_2_to_4_in_the_cell": {"r²SCAN+rVV10": -3.58, "RPBE": -3.05, "rev-vdW-DF2": -3.29}}, {"reaction": "N(surface) + O₂(g) → 2 O(surface) + 1/2 N₂(g)", "mean_from_the_starting_surface": {"r²SCAN+rVV10": -6.83, "RPBE": -6.24, "rev-vdW-DF2": -6.57}, "methods_on_its_sign": "they agree"}], "taking_off_an_atom": {"about": "The energy to take one atom of the surface into the gas, alone or with ligands from within 5 Å. PET-MAD-S ranked up to 12 unlike atoms that have enough within that reach, mostly with only their own and the nearest others, and DFT relaxed what the easiest of those left behind. That had no further search, so each value is an upper bound on its reaction's energy in this cell. A lone atom was taken from a modified site. Bonds and moves are net changes, since a like atom can drop into the hole. Only these products were tried.", "from_this_surface": [{"leaves_as": "Zr(g)", "its_unpaired_electrons_in_r²SCAN+rVV10": 4, "energy_eV": {"r²SCAN+rVV10": 7.16, "RPBE": 6.59, "rev-vdW-DF2": 7.87}, "methods_on_the_sign": "they agree", "bonds_cut": {"Zr–N": 3, "Zr–O": 2}, "atoms_tried": 6, "largest_move_of_the_rest_Å": 0.23}, {"leaves_as": "ZrO₂(g)", "its_unpaired_electrons_in_r²SCAN+rVV10": 0, "energy_eV": {"r²SCAN+rVV10": 9.7, "RPBE": 7.36, "rev-vdW-DF2": 9.05}, "methods_on_the_sign": "they agree", "bonds_cut": {"Zr–N": 1, "Zr–O": 4}, "its_ligands": "It had 2 of its 2 ligands already.", "atoms_tried": 6, "largest_move_of_the_rest_Å": 0.34, "with_the_rest_in_its_lowest_known_form": {"about": "Another calculation reached a lower structure of the remaining atoms, by taking ZrO₂ off the surface with N replaced by 2 O (4 in the cell), in another structure of that surface. Getting there from this one may take several hops, which weren't calculated.", "energy_eV": {"r²SCAN+rVV10": 9.25, "RPBE": 7.24, "rev-vdW-DF2": 8.65}}}, {"leaves_as": "NO(g)", "its_unpaired_electrons_in_r²SCAN+rVV10": 1, "energy_eV": {"r²SCAN+rVV10": 9.82, "RPBE": 8.14, "rev-vdW-DF2": 9.15}, "methods_on_the_sign": "they agree", "bonds_cut": {"Zr–N": 6, "Zr–O": 2}, "net_bonds_gained_by_the_rest": {"Zr–O": 1}, "its_ligands": "It had none of its 1 ligand, and took 1 from other atoms.", "atoms_tried": 3, "largest_move_of_the_rest_Å": 1.48}], "from_the_starting_surface": [{"leaves_as": "Zr(g)", "its_unpaired_electrons_in_r²SCAN+rVV10": 4, "energy_eV": {"r²SCAN+rVV10": 8.88, "RPBE": 8.31, "rev-vdW-DF2": 9.48}, "methods_on_the_sign": "they agree", "bonds_cut": {"Zr–N": 5}, "atoms_tried": 1, "largest_move_of_the_rest_Å": 0.18}]}, "the_modified_layer": {"about": "All in r²SCAN+rVV10, as means over each group. For the surface's own atoms, two numbers are the values before and after the modification. Bonds are judged by distance. A back bond joins two of the starting surface's atoms, other than H and terminal groups, and counts as broken once it's 25% longer or another atom has gone into it. ICOHP (more negative for a stronger covalent bond, and not a bond energy) and the bond order ICOBI come from our DFT code's own, still provisional projection, and compare only between bonds of the same elements. Bader's charges are left out where their basins are in doubt. Löwdin's depend on the projection, and show only trends.", "added_atoms": [{"atoms": "4 O, bonded to 2 Zr", "height_over_those_Å": 0.84, "Bader_charge_e": -1.23, "Löwdin_charge_e": -0.66, "O–Zr": {"length_Å": 1.983, "range_Å": [1.91, 2.05], "ICOHP_eV": -6.43, "ICOBI": 0.93}}, {"atoms": "4 O, bonded to 4 Zr", "height_over_those_Å": 0.46, "Bader_charge_e": -1.42, "Löwdin_charge_e": -0.75, "O–Zr": {"length_Å": 2.254, "range_Å": [2.14, 2.39], "ICOHP_eV": -3.31, "ICOBI": 0.43}}], "lowest_and_highest_added_atom_over_the_starting_top_Å": [-0.19, 2.06], "mean_distance_to_the_nearest_like_added_atom_Å": {"O": 3.05}, "the_surface's_atoms": [{"atoms": "5 Zr, bonded to 1 O of the added atoms", "rise_Å": 0.03, "Bader_charge_e": [1.93, 2.05], "change_of_Löwdin_charge_e": 0.11, "back_bonds_an_atom": {"before": 5.8, "kept": 5.0, "lost_in_the_exchange": 0.8}, "kept_back_bonds": {"to": "N", "length_Å": [2.284, 2.296], "ICOHP_eV": [-3.29, -3.28], "ICOBI": [0.459, 0.462]}}, {"atoms": "3 Zr, bonded to 2 O of the added atoms", "rise_Å": -0.04, "Bader_charge_e": [1.99, 2.05], "change_of_Löwdin_charge_e": 0.12, "back_bonds_an_atom": {"before": 5.0, "kept": 3.0, "lost_in_the_exchange": 2.0}, "kept_back_bonds": {"to": "N", "length_Å": [2.251, 2.202], "ICOHP_eV": [-3.76, -4.18], "ICOBI": [0.599, 0.674]}}, {"atoms": "3 Zr, bonded to 3 O of the added atoms", "rise_Å": 0.29, "Bader_charge_e": [1.99, 2.36], "change_of_Löwdin_charge_e": 0.32, "back_bonds_an_atom": {"before": 5.0, "kept": 3.0, "lost_in_the_exchange": 2.0}, "kept_back_bonds": {"to": "N", "length_Å": [2.251, 2.332], "ICOHP_eV": [-3.75, -3.12], "ICOBI": [0.598, 0.462]}}, {"atoms": "1 lifted Zr, bonded to 4 O of the added atoms", "rise_Å": 2.39, "Bader_charge_e": [1.99, 2.53], "change_of_Löwdin_charge_e": 0.56, "back_bonds_an_atom": {"before": 5.0, "kept": 0.0, "broken": 1.0, "lost_in_the_exchange": 4.0, "new": {"N": 1.0}}}], "broken_back_bonds_in_the_cell": 1}, "levels_eV": {"work_function_before_and_after": {"r²SCAN+rVV10": [2.29, 3.46], "RPBE": [2.13, 3.36], "rev-vdW-DF2": [2.72, 3.79]}, "its_change": {"r²SCAN+rVV10": 1.17, "RPBE": 1.23, "rev-vdW-DF2": 1.07}}, "other_structures": {"others_that_r²SCAN+rVV10_relaxed_to_within_0.01_to_0.2_eV_a_cell": 0, "some_with_other_sites_or_bonds (which needn't be the next lowest)": [{"r²SCAN+rVV10_energy_above_this_one_eV_a_cell": 1.37, "added_atoms": "4 O bonded to 2 Zr; 2 O bonded to 4 Zr; 2 O bonded to 4 Zr, with at least one of those over 0.6 Å above it. Broken bonds of the surface's own: 3."}, {"r²SCAN+rVV10_energy_above_this_one_eV_a_cell": 1.53, "added_atoms": "4 O bonded to 3 Zr; 2 O bonded to 2 Zr; 2 O bonded to 4 Zr, with at least one of those over 0.6 Å above it. Broken bonds of the surface's own: 8."}, {"r²SCAN+rVV10_energy_above_this_one_eV_a_cell": 3.68, "added_atoms": "4 O bonded to 2 Zr; 4 O bonded to 5 Zr. Broken bonds of the surface's own: 0."}]}, "structure": {"about": "Relaxed in r²SCAN+rVV10, in Cartesian Å, and without its 32 deepest atoms.", "cell": [[9.154, 0.0, 0.0], [0.0, 9.154, 0.0], [0.0, 0.0, 26.0]], "added": ["O 6.87 2.53 10.98", "O 6.87 6.58 10.96", "O 4.83 4.53 10.92", "O 8.91 4.53 10.92", "O 2.29 9.06 8.82", "O 2.29 4.73 8.79", "O 4.74 2.27 8.73", "O 8.99 2.27 8.73"], "others": ["Zr 6.87 4.57 11.16", "Zr 6.87 2.19 9.09", "Zr 6.87 6.94 9.05", "Zr 0.08 4.63 9.04", "Zr 4.49 4.63 9.04", "N 6.87 4.54 8.94", "N 6.87 0.02 8.86", "N 4.52 6.88 8.85", "N 0.06 6.88 8.85", "Zr 9.14 9.11 8.74", "Zr 4.59 9.11 8.74", "Zr 2.29 6.92 8.72", "N 4.58 4.57 6.68", "N 9.15 4.57 6.68", "N 6.87 6.85 6.65", "N 6.87 2.28 6.64", "N 2.29 6.88 6.64", "N 0.00 0.00 6.62", "N 4.57 0.00 6.62", "N 2.29 2.30 6.57", "Zr 6.87 4.55 6.57", "Zr 6.87 0.02 6.56", "Zr 4.54 2.32 6.56", "Zr 0.03 2.32 6.55", "Zr 2.29 0.10 6.54", "Zr 4.61 6.83 6.54", "Zr 9.12 6.83 6.54", "Zr 2.29 4.50 6.52"]}, "run_times": ["r²SCAN+rVV10 relaxation of the starting surface in our DFT code, with other functionals' single points (64 atoms): 1,320 s on 16 vCPUs (AMD EPYC).", "r²SCAN+rVV10 relaxations of a gas in our DFT code, with other functionals' single points, 8 runs (1 to 4 atoms): 29 to 800 s each on 8 vCPUs (AMD EPYC, AMD EPYC 9755, Intel Xeon).", "relaxations with the treatment undone, on the learned potential PET-MAD-S (1.6): 49 s on 32 vCPUs (Intel Xeon 6975P-C).", "r²SCAN+rVV10 relaxations of the surfaces that products leave behind, in our DFT code, with other functionals' single points, 2 runs (63 to 66 atoms): 654 to 5,247 s each on 32 vCPUs (AMD EPYC 9755, Intel Xeon).", "basin hopping on the learned potentials PET-MAD-XS and PET-MAD-S (1.6), 2 runs (68 atoms): 1,030 to 1,049 s each on 16 vCPUs (AMD EPYC, Intel Xeon).", "random changes to structures, with no calculation: 8 s on 4 vCPUs (Intel Xeon).", "relaxations with a learned potential, and not DFT, 4 runs (68 atoms): 1 to 32 s each on one shared H100.", "r²SCAN+rVV10 relaxations of a coverage's candidates in our DFT code, with other functionals' single points, 3 runs (68 atoms): 1,128 to 6,506 s each on 32 vCPUs (AMD EPYC, AMD EPYC 9755, Intel Xeon)."]}